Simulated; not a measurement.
{"formula": "V3Se2S4", "space_group": "P3m1", "property": "band gap", "method": {"name": "HSE06, without phonons or spin–orbit coupling", "program": "dft", "known_error": "In our tests HSE06 left no gap in two magnets that are measured to have one of about 1 eV or more."}, "notes": ["The calculation keeps the crystal's symmetry, so it could miss a gap that needs orbitals or charges to order, or atoms to pair.", "The remaining notes are on the crystal's structure and ground state.", "r²SCAN+rVV10 can choose the wrong magnetic order, or give one to a crystal that really has none."], "caution": "The crystal's structure or ground state is in some doubt; see the notes after the results.", "structure": {"cell": {"a": 3.225, "c": 19.118}, "sites": [["V", "1a", 0, 0, 0], ["V", "1a", 0, 0, 0.3548], ["V", "1b", "1/3", "2/3", 0.6716], ["Se", "1b", "1/3", "2/3", 0.0843], ["Se", "1b", "1/3", "2/3", 0.9157], ["S", "1a", 0, 0, 0.5948], ["S", "1a", 0, 0, 0.7485], ["S", "1b", "1/3", "2/3", 0.278], ["S", "1b", "1/3", "2/3", 0.4317]], "relaxed_in": "r²SCAN+rVV10", "starting_structure": "a calculated one from the Alexandria database"}, "values": {"band_gap_eV": 0.0}, "ground_state": {"method": "r²SCAN+rVV10", "program": "dft", "energy_above_hull_meV_per_atom": 66, "band_gap_eV": 0.05, "magnetic_order": "antiferromagnetic", "kind_of_order_is_decided_in_this_method": false}, "notes_on_the_results": {"notes": ["The bands touch, cross or nearly do, so any gap is under 0.05 eV.", "The band edges aren't followed once the gap has closed, so how far the bands overlap or have crossed is unknown.", "The remaining notes are on the crystal's structure and ground state.", "The magnetic order is undecided, since the lowest states are too close to rank with confidence.", "Calculated moments can open a gap as narrow as this crystal's in one that is really a metal, as r²SCAN's do in TaSe₂, though a real gap may also be wider."]}, "run_times": {"this_property": ["HSE06 single point with band energies (18 atoms, 49 k-points, bands at 6 k-points, spin-polarised): 4.0 min on 16 vCPUs (Intel Xeon).", "HSE06 single point with band energies (18 atoms, 49 k-points, bands at 6 k-points, spin-polarised): 3.4 min on 32 vCPUs (Intel Xeon).", "PBEsol+U single point, 4 runs (18 atoms, 25 k-points, spin-polarised): 90 s to 4.0 min each on 4 vCPUs (Intel Xeon), summing to 10 min.", "PBEsol+U single point (18 atoms, 25 k-points, spin-polarised): 2.1 min on 16 vCPUs (Intel Xeon).", "PBEsol+U search for the lowest filling of the orbitals (18 atoms, 25 k-points, spin-polarised, light settings): 15 min on 4 vCPUs (Intel Xeon).", "Together these used 5.1 vCPU-hours."]}}